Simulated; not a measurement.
{"formula": "CeZnPO", "space_group": "R-3m", "property": "magnetic ordering temperature, exchange couplings and magnons", "method": {"name": "r²SCAN fit to collinear orders' energies, with a classical Monte Carlo", "program": "The DFT code and UppASD 6.0.2", "known_error": "Our tests had too few crystals with such spins to give its error."}, "notes": ["The couplings are from the energies of collinear orders, with the relaxed crystal held. 15 runs were made, in cells of up to 32 atoms. The k-meshes have 36 to 169 points.", "The Curie–Weiss temperature is much rougher than an ordering temperature, and can have the wrong sign where couplings compete.", "With the same couplings, quantum spins S would have mean-field and Curie–Weiss temperatures (S + 1)/S times as large as these classical ones.", "The remaining notes are on the crystal's structure and ground state.", "r²SCAN leaves the 4f electron of trivalent Ce at the Fermi level, which can make an insulator a metal. A partly filled 4f shell has several states in r²SCAN, and a calculation can end in one that is up to 0.1 eV per atom above the lowest.", "Beside the open 4f shell of trivalent Ce, Eu or Yb, the gap in r²SCAN usually opens at the 4f levels, and was 4 to 8 times too narrow in our tests on five oxides.", "r²SCAN can choose the wrong magnetic order, or give one to a crystal that really has none."], "caution": "Some of these results are doubtful; see the notes after them.", "structure": {"cell": {"a": 3.99, "c": 31.245}, "sites": [["Ce", "6c", 0, 0, 0.1185], ["Zn", "6c", 0, 0, 0.304], ["P", "6c", 0, 0, 0.3849], ["O", "6c", 0, 0, 0.1949]], "relaxed_in": "r²SCAN", "starting_structure": "a calculated one from the Materials Project"}, "values": {"neel_temperature_K": null}, "ground_state": {"method": "r²SCAN", "program": "dft", "energy_above_hull_meV_per_atom": 0, "magnetic_order": "antiferromagnetic"}, "notes_on_the_results": {"notes": ["The fit is too poor for any of the figures below to be given as a value. Such a misfit comes from couplings of more than two spins, from orbitals that are filled differently in different orders, or from longer couplings than could be fitted.", "They are fitted to E = −Σ J e·e over pairs of unit vectors, so a positive J favours parallel spins. There are 6 couplings, out to 7.4 Å, which take in those of longer bonds. Of the couplings, 3 are too small to tell from none, and taken as none. The fit misses the energies by 0.68 meV per spin, where those energies span 5.7 meV per spin. The spins are Ce 1.0 μB, by the orders' net moments. Spin–orbit coupling is left out, and the functional describes the f moments of Ce badly, so what follows may be far from the truth.", "The chief couplings in meV, each with the first atom's number of such neighbours and how their spins lie: Ce–Ce −0.76 (3 at 3.79 Å, opposed), +0.64 (6 at 3.99 Å, parallel), −0.68 (3 at 5.50 Å, opposed).", "All of one atom's couplings add up to: Ce +8.16 meV. In such a sum each counts as positive where it favours this order. In the model, parallel spins lie 4.3 meV per spin above this order, with the structure held.", "In the model this order is stable against every small turn, so no spiral, canting or other order lies lower.", "In a classical Monte Carlo (UppASD) it orders at 20 K, against 32 K in mean field. In one direction its order has next to no stiffness, since its layers or chains are hardly coupled or since couplings cancel, and a lone layer or chain of such spins never quite orders. So the Monte Carlo's figure is only an estimate: the temperature at which the order spreads across the finite sample that was simulated, or across one of its layers. Whether and where the real crystal orders would depend on its anisotropy and on quantum fluctuations, which are left out. The Curie–Weiss temperature is −1.7 K.", "Magnons, by UppASD's linear spin-wave theory without anisotropy: their band is 20 meV wide, and long waves travel at 4.8 km/s in the fastest direction. The long waves' speed in the slowest direction couldn't be settled."]}, "run_times": {"this_property": ["r²SCAN single point, 4 runs (spin-polarised): from 31 s (8 atoms, 169 k-points) to 77 s (16 atoms, 100 k-points) on 4 vCPUs (AMD EPYC), summing to 3.5 min.", "r²SCAN single point, 11 runs (spin-polarised): from 37 s (16 atoms, 72 k-points) to 9.9 min (32 atoms, 48 k-points) on 16 vCPUs (AMD EPYC), summing to 36 min.", "UppASD, classical Heisenberg Monte Carlo temperature scan with the model's ground state and spin waves (4 spins and 24 couplings per cell, supercells of some thousands of spins): 31 s on 16 vCPUs (AMD EPYC).", "Together these used 10 vCPU-hours."]}}